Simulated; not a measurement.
{"formula": "Ag2AsOF5", "space_group": "Imm2", "property": "phonon spectrum", "method": {"name": "harmonic phonons by finite displacements in r²SCAN", "program": "Our DFT code for the forces and phonopy 4.13 for the interpolation, with our own scripts for the force constants and sums", "known_error": "In our tests of r²SCAN, 11 of 136 crystals with a measured structure had an imaginary mode, and in 7 crystals whose lowest mode was at 20i to 73i cm⁻¹, VASP's lay within 9 cm⁻¹ of it."}, "notes": ["The force constants are from frozen waves at 5 distinct wavevectors, on a superlattice that is at least 11 Å across.", "The LO–TO splitting is from Born charges and ε∞ found by perturbation theory in our DFT code with r²SCAN.", "The optical frequencies at Γ are without the shift of the longitudinal modes.", "The zone's boundary is listed only where a wave doubles the cell.", "The dispersion's lines are in the reciprocal axes of the conventional cell, and run from Γ up to the wave that doubles the primitive cell. A point with * is interpolated, which is least sure for the lowest branches, and can make a real mode imaginary. At ζ = 0 the longitudinal modes have their shift for that direction. A mode with * that lies below the lowest calculated one may be the interpolation's own error.", "A negative frequency is an imaginary one.", "Wavevectors q are in the reciprocal axes of the conventional cell. After ≡ comes the shortest equivalent one.", "The remaining notes are on the crystal's structure and ground state.", "r²SCAN puts Cu's and Ag's filled d levels too high, so such a compound's gap is typically 1 to 2 eV too narrow, and can close."], "caution": "Some of these results are doubtful; see the notes after them.", "values": {"has_imaginary_modes": true, "most_imaginary_frequency_cm-1": -54, "most_imaginary_at": "q = (0, 0, 1) ≡ (0, 1, 0)", "highest_frequency_cm-1": 842, "optical_frequencies_at_gamma_cm-1": [-54, -24, 38, 40, 70, 88, 93, 162, 189, 208, 243, 309, 337, 351, 368, 379, 395, 510, 515, 517, 517, 612, 615, 812], "highest_longitudinal_frequency_at_gamma_cm-1": 841, "frequencies_at_zone_boundary_cm-1": {"q = (0, 0, 1) ≡ (0, 1, 0)": [-54, -21, 21, 29, 37, 68, 70, 82, 94, 102, 161, 167, 204, 241, 308, 335, 350, 373, 384, 401, 515, 526, 530, 531, 614, 627, 818], "q = (0, 1/2, 1/2)": [-47, -20, 5, 28, 52, 57, 63, 82, 95, 107, 157, 186, 204, 243, 304, 335, 352, 370, 388, 408, 499, 515, 517, 527, 615, 633, 834], "q = (1/2, 1/2, 0)": [-41, -9, 14, 39, 49, 61, 66, 83, 98, 116, 167, 168, 207, 239, 289, 352, 356, 381, 382, 398, 469, 521, 523, 584, 609, 630, 814], "q = (1/2, 0, 1/2)": [-22, -16, 8, 40, 41, 68, 68, 87, 105, 125, 167, 177, 206, 240, 283, 353, 354, 380, 396, 398, 450, 511, 522, 585, 617, 623, 832]}, "dispersion_cm-1": {"(ζ, 0, 0)": {"ζ = 0": [-54, -24, 0, 0, 0, 38, 70, 88, 93, 100, 162, 189, 208, 243, 309, 337, 351, 379, 394, 395, 510, 517, 517, 585, 612, 615, 812], "ζ = 1/2*": [-35, -1, 27, 34, 41, 52, 70, 82, 103, 125, 166, 170, 207, 238, 288, 352, 354, 382, 394, 395, 472, 522, 522, 595, 610, 618, 814], "ζ = 1": [-54, -21, 21, 29, 37, 68, 70, 82, 94, 102, 161, 167, 204, 241, 308, 335, 350, 373, 384, 401, 515, 526, 530, 531, 614, 627, 818]}, "(0, ζ, 0)": {"ζ = 0": [-54, -24, 0, 0, 0, 38, 40, 70, 92, 93, 162, 198, 208, 243, 311, 337, 351, 368, 379, 405, 510, 515, 517, 536, 612, 650, 812], "ζ = 1/2*": [-54, -37, -24, -6, 40, 55, 63, 84, 93, 94, 145, 189, 207, 243, 310, 335, 351, 368, 380, 403, 515, 517, 523, 534, 612, 638, 815], "ζ = 1": [-54, -21, 21, 29, 37, 68, 70, 82, 94, 102, 161, 167, 204, 241, 308, 335, 350, 373, 384, 401, 515, 526, 530, 531, 614, 627, 818]}, "(0, 0, ζ)": {"ζ = 0": [-54, -24, 0, 0, 0, 38, 40, 88, 93, 97, 173, 189, 208, 244, 309, 337, 351, 368, 395, 403, 511, 515, 517, 518, 615, 633, 841], "ζ = 1/2*": [-47, -28, -9, 32, 56, 61, 64, 88, 93, 99, 172, 179, 204, 243, 304, 336, 351, 373, 400, 401, 503, 516, 519, 522, 620, 627, 837], "ζ = 1": [-54, -21, 21, 29, 37, 68, 70, 82, 94, 102, 161, 167, 204, 241, 308, 335, 350, 373, 384, 401, 515, 526, 530, 531, 614, 627, 818]}}, "density_of_states": {"bin_width_cm-1": 50, "percent_of_modes": [11, 15, 4, 7, 7, 2, 4, 14, 2, 3, 9, 3, 7, 0, 0, 0, 4], "percent_imaginary": 6.9}, "mean_frequency_cm-1": null, "zero_point_energy_meV_per_atom": null, "vibrational_entropy_J_per_K_mol_atoms": null, "isochoric_heat_capacity_J_per_K_mol_atoms": null}, "structure": {"cell": {"a": 6.196, "b": 7.875, "c": 6.275}, "sites": [["Ag", "4d", 0, 0.2426, 0], ["As", "2a", 0, 0, 0.4384], ["O", "2a", 0, 0, 0.1694], ["F", "2a", 0, 0, 0.7221], ["F", "4c", 0.2908, 0, 0.4627], ["F", "4d", 0, 0.224, 0.4628]], "relaxed_in": "r²SCAN", "starting_structure": "a calculated one, made by putting other elements into a structure from the Materials Project or the Crystallography Open Database and relaxing it with the learned potential PET-OMat"}, "ground_state": {"method": "r²SCAN", "program": "our DFT code", "energy_above_hull_meV_per_atom": 66, "magnetic_order": "none"}, "notes_on_the_results": {"notes": ["There are imaginary modes at 5 of the 5 wavevectors that were calculated. The lowest calculated mode is 54i cm⁻¹ at the zone-boundary point q = (0, 0, 1) ≡ (0, 1, 0). It has 81% of its kinetic energy on F and 14% on O. F moves furthest. So the crystal would distort at 0 K, unless zero-point motion prevents it. Heat can make such a structure stable, which harmonic phonons can't show.", "The sums over the modes don't count as values, since they need every mode to be real. With every imaginary mode, which is 6.9% of all, taken as a real one of the same size, the sums over the zone give a mean frequency of 284 cm⁻¹, a zero-point energy of 52.8 meV per atom, and at 298 K an entropy of 31.8 and a heat capacity of 20.4 J/(K·mol of atoms). The lowest gap in the spectrum runs from 128 to 143 cm⁻¹."]}, "run_times": {"this_property": ["Our DFT code, r²SCAN single point, 19 runs (9 atoms, 6×6×6 k-mesh): 22 to 30 s each on 4 vCPUs (AMD EPYC), summing to 8.5 min.", "Our DFT code, r²SCAN single point, 57 runs (18 atoms, 108 k-points): 15 to 31 s each on 16 vCPUs (AMD EPYC), summing to 20 min.", "Our DFT code, r²SCAN DFPT permittivity and Born charges with their ground state (9 atoms, 108 k-points, further k-points of its own for the field's response): 19 s on 16 vCPUs (AMD EPYC).", "phonopy, phonon spectrum and thermal properties from given force constants (9 atoms): 5 s on 4 vCPUs (AMD EPYC).", "phonopy, phonon density of states from given force constants (9 atoms): 3 s on 4 vCPUs (AMD EPYC).", "phonopy, phonon dispersion from given force constants (9 atoms): 2 s on 4 vCPUs (AMD EPYC).", "Together these used 5.9 vCPU-hours."]}}